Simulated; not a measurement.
{"formula": "NiZn2Al", "space_group": "P6_3/mmc", "property": "orbital make-up of the electronic states", "method": {"name": "r²SCAN, with Löwdin's projections of the states", "program": "our DFT code", "known_error": "In our tests on 61 crystals, our DFT code and VASP agreed within 0.05 eV on a centre and 1 point on a share nine times in ten, but another choice of orbitals often changes a share by 10 to 60% of itself, and typically moves a centre by 0.1 eV, or by 0.3 for an early metal's d and 0.7 for a metal's p."}, "notes": ["Our DFT code projects the states on free atoms' orbitals, made orthogonal by Löwdin's method, and our own script averages over energy, so counts and shares are approximate.", "A shell's centre is the mean energy of the middle 80% of its filled states, over all its element's atoms, and its marks are the means around their 10% and 90% points. Its count includes its share of the bonds, so a formally empty shell has one too.", "In our tests against measurement (in arXiv:1505.05245 and arXiv:2007.11150), r²SCAN put the d states of Zn and Cd 1.6 to 3.2 eV too high.", "Energies are from the Fermi level, and states are counted down to −12 eV, or −17 for Zn 3d and Al 3p. A shell may have gaps between its marks, so its centre is a mean and needn't be a level. Weight in a distant band can pull a mark far out, and the centre too.", "Densities of states are of both spins, and are converged to about 5%, except beside narrow peaks and in dips. Those at the Fermi level are averaged over about 0.1 eV, so beside a steep edge they take in its tail.", "The rest of the states lies in shells that aren't named, such as most elements' outer s, or in no orbital, as between the atoms. Most metals' empty p shells aren't projected on, so their neighbours' counts and shares take in part of that weight."], "structure": {"cell": {"a": 4.076, "c": 7.554}, "sites": [["Ni", "2c", "1/3", "2/3", 0.25], ["Zn", "4f", "1/3", "2/3", 0.5769], ["Al", "2b", 0, 0, 0.25]], "relaxed_in": "r²SCAN", "starting_structure": "a calculated one from the Alexandria database"}, "values": {"filled_shells": {"Ni 3d": {"electrons_per_atom": 9.0, "centre_eV": -2.2, "lower_mark_eV": -3.5, "upper_mark_eV": -1.2}, "Zn 3d": {"electrons_per_atom": 10.0, "centre_eV": -7.58, "lower_mark_eV": -8.1, "upper_mark_eV": -7.0}, "Al 3p": {"electrons_per_atom": 2.9, "centre_eV": -3.91, "lower_mark_eV": -8.2, "upper_mark_eV": -0.7}}, "states_at_the_fermi_level_per_eV_per_atom": 0.23, "mean_states_per_eV_per_atom_in_ranges_from_the_fermi_level": {"−1.5 to 0 eV": 0.45, "−0.3 to 0 eV": 0.26, "0 to 0.3 eV": 0.22, "0 to 1.5 eV": 0.18}, "shares_at_the_fermi_level_percent": {"Al 3p": 39, "Ni 3d": 25, "Zn 3d": 2, "the rest": 34}, "states_at_the_fermi_level_per_eV_per_atom_of_its_element": {"Ni 3d": 0.23, "Zn 3d": 0.01, "Al 3p": 0.36}}, "ground_state": {"method": "r²SCAN", "program": "our DFT code", "energy_above_hull_meV_per_atom": 82, "magnetic_order": "none"}, "notes_on_the_results": {"notes": ["Within 1.5 eV of the Fermi level the density of states, per eV and atom and averaged over about 0.1 eV, is highest (0.74) at the lower end of that range. Within 1.5 eV of the Fermi level it is lowest (0.14) at +1.15 eV."]}, "run_times": {"this_property": ["Our DFT code, r²SCAN single point with density of states (8 atoms, 500 k-points, 3,249-point k-mesh for the density of states): 27 s on 4 vCPUs (AMD EPYC)."]}}